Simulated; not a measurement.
{"series": "Knocking atoms off Si(100)-(2×1), with one H on each dimer atom, then modified (H replaced by Cl: 1 in the cell, or 0.8 per nm²), along the normal", "what_changes": "the kicked atoms", "about": "These values are gathered from the members' own records, and the series may have further members that aren't given here. A pair of members is compared in the methods that have both. The methods disagree on it if two put it in opposite orders, each by more than any stated margin, and it's otherwise too close to tell if one is within that margin. Signs are counted likewise. A percentage is null where the mean size is within the margin. Agreement between methods doesn't show that they're right.", "quantities": [{"quantity": "the least kick that takes it off, in eV", "methods_and_checks": ["Molecular dynamics in r²SCAN in VASP, on few k-points, with each threshold found to within 3%. Where surfaces are compared, each has one site, chosen for its few bonds to the host, and beside a foreign atom if any is. It needn't be the easiest site. A group's atoms all get the same velocity, and the threshold for a recoil of just one of them could be quite different. A sample was searched again in other functionals. Three thresholds in r²SCAN were checked against electron-beam damage. A threshold's largest part is the energy to free an atom, which was checked by 24 elements' cohesive energies, without zero-point or spin–orbit terms. In r²SCAN those are a mean of 0.36 eV (6%) off, and the differences between elements 0.51 eV (25%), of which 94% have the right sign. The three thresholds meet the marks that were set beforehand, but those differences miss theirs, of 20%, so a comparison between elemental solids is rough."], "members": [{"member": "Cl from atom 78, with 1 bond to Si", "r²SCAN": 4.93}, {"member": "SiCl from atom 71, with 3 bonds to Si", "note": "After a weaker kick it comes back while moving fast sideways, and might then bounce off.", "r²SCAN": 9.48}]}, {"quantity": "the frozen removal energy, in eV", "methods_and_checks": ["In VASP, on few k-points. The energy to take the kicked atoms far away with every atom frozen, theirs and the slab's, as single points on the r²SCAN structure. The slab and the free atoms are each neutral, and each the lowest that a few starting spins led to. The other methods start from r²SCAN's electronic states, and only rVV10 has long-range dispersion. Nothing relaxes, so it's more than a desorption energy. It can't be measured."], "members": [{"member": "Cl from atom 78, with 1 bond to Si", "r²SCAN": 4.14, "r²SCAN+rVV10": 4.23, "PBEsol": 4.41, "RPBE": 3.92, "HSE06": 4.16}, {"member": "SiCl from atom 71, with 3 bonds to Si", "r²SCAN": 6.41, "r²SCAN+rVV10": 6.63, "PBEsol": 6.42, "RPBE": 5.67, "HSE06": 6.48}], "agreement": {"margin": 0.1, "all methods": {"on_each_member's_sign": {"agree": 2, "disagree": 0}, "on_each_pair's_order": {"agree": 1, "disagree": 0}}, "r²SCAN+rVV10 against r²SCAN": {"on_each_member's_sign": {"agree": 2, "disagree": 0}, "on_each_pair's_order": {"agree": 1, "disagree": 0}, "mean_difference": 0.155, "mean_absolute_difference_as_percent_of_the_mean_size": 2.9, "mean_absolute_difference_in_changes_between_members_as_percent_of_their_mean_size": 5.7}, "PBEsol against r²SCAN": {"on_each_member's_sign": {"agree": 2, "disagree": 0}, "on_each_pair's_order": {"agree": 1, "disagree": 0}, "mean_difference": 0.14, "mean_absolute_difference_as_percent_of_the_mean_size": 2.7, "mean_absolute_difference_in_changes_between_members_as_percent_of_their_mean_size": 11.5}, "RPBE against r²SCAN": {"on_each_member's_sign": {"agree": 2, "disagree": 0}, "on_each_pair's_order": {"agree": 1, "disagree": 0}, "mean_difference": -0.48, "mean_absolute_difference_as_percent_of_the_mean_size": 9.1, "mean_absolute_difference_in_changes_between_members_as_percent_of_their_mean_size": 22.9}, "HSE06 against r²SCAN": {"on_each_member's_sign": {"agree": 2, "disagree": 0}, "on_each_pair's_order": {"agree": 1, "disagree": 0}, "mean_difference": 0.045, "mean_absolute_difference_as_percent_of_the_mean_size": 0.9, "mean_absolute_difference_in_changes_between_members_as_percent_of_their_mean_size": 2.2}}}]}